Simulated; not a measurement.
{"molecule": "Zr(iPr)(OMe)3", "what": "How isopropyltrimethoxozirconium ionises, takes up an electron and breaks into ions, in the gas", "formula": "C6H16O3Zr", "ligands": {"iPr": "isopropyl", "OMe": "methoxo"}, "about": "Each species is calculated as one molecule in vacuum, in its lowest form found. Molecules are chosen to fill series, and some have never been made.", "series": ["The ions of M(iPr)(OMe)3, in the gas", "The ions of Zr(OMe)3X, in the gas", "Ions by the loss of iPr from M(iPr)(OMe)3, in the gas", "Ions by the loss of X from Zr(OMe)3X, in the gas", "Ions by the loss of OMe from M(iPr)(OMe)3, in the gas", "Ions by the loss of OMe from Zr(OMe)3X, in the gas"], "method": {"program": "PySCF 2.15.1, with density fitting. Our own code converges most of its orbitals, by direct minimisation, moves the atoms, and does some of its sums in a faster order.", "structures": "Relaxed in ωB97X-D3(BJ) and def2-TZVP (def2-SVP on C and H past 12 atoms), with core potentials beyond Kr, and with diffuse s and p functions for an anion. Differences of its forces gave the harmonic vibrations. Hirshfeld's charges and spins rest on spherical, spin-restricted Hartree–Fock atoms in their ground configurations, with fractional fillings.", "search": "A neutral's shapes, conformers and spins were searched with the learned potential OrbMol-v2, and then with DFT. Each ion was relaxed in its likely spins, first in def2-SVP, from the neutral's structure, from forms that the potential proposed and, with up to 8 atoms, from stretched and bent ones. It's the lowest form that any start reached, even if its bonds changed. Other isomers weren't searched for, and may lie lower.", "energies": "Differences of single points on those structures, with all electrons and scalar relativity (X2C), in x2c-TZVPPall with diffuse s, p and d functions (on H, x2c-TZVPall with a diffuse s). Each electronic state is the lowest found in ωB97X-D3(BJ), and the other methods start from it. Open shells are unrestricted, and so is a singlet where that was found to lower it. The main method is ωB97M-V, whose VV10 term is added after convergence, and B2GP-PLYP is a double hybrid. Each species has the spin that is lowest in ωB97M-V, unless all three other functionals put another lower. PBE0, and r²SCAN more so, tend to spread a hole or an extra electron too widely, which makes such ions too stable. An anion counts only if it holds its electron, in ωB97M-V and at its own structure, since the energy of one that doesn't depends on the basis.", "shared_terms": "Every method's value includes the same spin–orbit shift, from two-component X2C with Boettger's screening, in a split-valence basis, with 30% exact and 70% non-collinear Slater exchange, whose spin part is scaled where a transition metal's spin would otherwise change. In tests that scaling itself lowered a state by up to 0.14 eV (2% of an ionisation energy), and which states had it isn't recorded. The shift can also miss much of a degenerate level's lowering, which matters most in small radicals of heavy metals. Adiabatic values and thresholds are for 0 K, with the same unscaled zero-point energies. Vertical ones have none. An affinity is positive where the anion lies below the neutral.", "neutrals_whose_search_was_refined_in_PBE0-D3(BJ)_in_dft": ["Zr(iPr)(OMe)3", "Zr(OMe)3", "iPr", "OCH3"]}, "checks_against_measurements": ["On 24 measured vertical ionisation energies of transition metals' compounds (d⁰ and d¹⁰ halides and oxides, metallocenes and two carbonyls), ωB97M-V is off by a mean of 0.22 eV (2.3%), which passes the limit of 5% that was set beforehand, as do its trends. It had no case like this one, so this counts as unchecked.", "On 23 measured adiabatic ionisation energies of transition metals' compounds (small oxides, carbonyls, Cp compounds and three monofluorides), ωB97M-V is off by a mean of 0.22 eV (2.9%), which passes the limit of 5% that was set beforehand, as do its trends. It had no case like this one, so this counts as unchecked.", "On 36 measured adiabatic electron affinities of transition metals' compounds (mostly oxides and carbonyls, with only two halides), ωB97M-V is off by a mean of 0.20 eV (9.8%), which passes the limit of 12% that was set beforehand, as do its trends. It had no case like this one, so this counts as unchecked.", "On 14 measured vertical detachment energies (two thirds of them of metal halides' closed-shell anions), ωB97M-V is off by a mean of 0.13 eV (2.7%), but that is too few to judge. It gave no value for 1 more. Its mean signed error is -2.0%, and its largest is 0.22 eV. Its differences between related molecules are 17% off, and 5 of the 5 that are clearly not zero have the right sign. The other methods' mean errors are PBE0-D3(BJ) 11.1% on 14, r²SCAN-D4 15.0% on 14, B2GP-PLYP-D3(BJ) 5.4% on 14, CCSD(T) 1.2% on 14.", "On 16 measured thresholds of dissociative ionisation (of halomethanes, three hydrides and three carbonyls), ωB97M-V is off by a mean of 0.25 eV (2.1%), which passes the limit of 3% that was set beforehand, as do its trends. It had no case like this one, so this counts as unchecked.", "Vertical affinities and the other thresholds have no check of their own."], "check_of_the_search": "120 of these molecules, of up to 25 atoms, were drawn at random and calculated again from other starts, with twice the search. Of 63 main-group ones, 59 kept their ionisation energies and adiabatic affinity within 0.05 eV (about 0.5% of an ionisation energy), and in 1 a value changed by over 0.2 eV or only one search found the ion. Of 57 with a transition metal, 54 kept their ionisation energies and adiabatic affinity within 0.05 eV (about 0.5% of an ionisation energy), and in none a value changed by over 0.2 eV or only one search found the ion.", "check_in_a_second_code": "Psi4 1.11 repeated ωB97M-V's single points for 56 small molecules drawn at random, from its own first guess and with no search for the electronic state. Of 99 adiabatic ionisation energies and affinities, 88 agree within 0.02 eV (about 0.2% of an ionisation energy, or 1% of an affinity), and 9 differ by over 0.1 eV. In 8 of those Psi4's total energies are the higher, as they would be if it stopped in a higher state. The median difference is 0.3 meV. ", "ionisation": {"vertical_ionisation_energy": {"eV": {"ωB97M-V": 7.93, "PBE0-D3(BJ)": 7.74, "r²SCAN-D4": 7.54, "B2GP-PLYP-D3(BJ)": 7.82}, "agreement": "They agree on its sign, and span 0.39 eV (5% of ωB97M-V's).", "of_which_eV": {"spin–orbit": 0.0}}, "adiabatic_ionisation_energy": {"eV": {"ωB97M-V": 7.11, "PBE0-D3(BJ)": 6.97, "r²SCAN-D4": 6.82, "B2GP-PLYP-D3(BJ)": 7.03}, "agreement": "They agree on its sign, and span 0.29 eV (4% of ωB97M-V's).", "of_which_eV": {"zero-point": -0.01, "spin–orbit": 0.0}}, "the_ion's_relaxation_from_the_neutral's_structure_in_ωB97M-V_eV": -0.81, "the_orbital_that_is_emptied_in_ωB97M-V": {"percent_on": {"C 2p": 58, "Zr 4d": 15, "H 1s": 15}, "rms_radius_Å": 1.7, "without_that_electron_it_is_a": "doublet"}}, "attachment": {"adiabatic_electron_affinity": {"eV": {"ωB97M-V": -0.44, "PBE0-D3(BJ)": -0.38, "r²SCAN-D4": -0.27, "B2GP-PLYP-D3(BJ)": -0.51}, "agreement": "They agree on its sign, and span 0.24 eV (55% of ωB97M-V's).", "of_which_eV": {"zero-point": 0.09, "spin–orbit": 0.0}}, "anion's_vertical_detachment_energy": {"eV": {"ωB97M-V": 0.65, "PBE0-D3(BJ)": 0.69, "r²SCAN-D4": 0.72, "B2GP-PLYP-D3(BJ)": 0.59}, "agreement": "They agree on its sign, and span 0.13 eV (20% of ωB97M-V's).", "of_which_eV": {"spin–orbit": 0.0}}, "the_extra_electron's_orbital_in_the_relaxed_anion_in_ωB97M-V": {"percent_on": {"Zr 4d": 60, "Zr 5s": 26, "O 2p": 4, "beyond the free atoms' filled and partly filled shells": 7}, "rms_radius_Å": 2.1, "without_that_electron_it_is_a": "singlet"}, "notes": ["At the neutral's structure, Zr(iPr)(OMe)3⁻ isn't bound in these calculations, so no vertical affinity is given.", "In ωB97M-V the anion lies above the neutral and a free electron, so it's at best metastable."]}, "breaking": {"a_threshold_is": "The least energy that an electron has to bring, for two parts at rest in their lowest forms. An ion can appear later than that, since no barrier or rate of breaking is calculated, and attachment happens only at the molecule's resonances, which aren't calculated either. A negative threshold means that the step gives out energy. To break a bond into neutrals or an ion pair, an electron usually has to excite the molecule first, which can take several eV more than the energy given. Only the breaks that are listed were calculated, and another, such as one within a ligand or the loss of H2 or HX, may need less.", "breaks": [{"parts": [{"species": "Zr(OMe)3", "name": "trimethoxozirconium", "spins": {"Zr(OMe)3": "doublet", "Zr(OMe)3⁺": "singlet", "Zr(OMe)3⁻": "singlet"}, "in_ωB97M-V_eV": {"adiabatic ionisation energy": 5.87, "adiabatic electron affinity": 0.25}}, {"species": "iPr", "name": "isopropyl radical", "spins": {"iPr": "doublet", "iPr⁺": "singlet", "iPr⁻": "singlet"}, "in_ωB97M-V_eV": {"adiabatic ionisation energy": 7.24, "adiabatic electron affinity": -0.29}}], "thresholds": [{"bond dissociation energy at 0 K": "Zr(iPr)(OMe)3 → Zr(OMe)3 + iPr", "eV": {"ωB97M-V": 2.66, "PBE0-D3(BJ)": 2.53, "r²SCAN-D4": 2.4, "B2GP-PLYP-D3(BJ)": 2.68}, "agreement": "They agree on its sign, and span 0.28 eV (11% of ωB97M-V's).", "of_which_eV": {"zero-point": -0.11, "spin–orbit": 0.0}}, {"dissociative ionisation": "e⁻ + Zr(iPr)(OMe)3 → Zr(OMe)3⁺ + iPr + 2 e⁻", "eV": {"ωB97M-V": 8.53, "PBE0-D3(BJ)": 8.41, "r²SCAN-D4": 8.27, "B2GP-PLYP-D3(BJ)": 8.5}, "agreement": "They agree on its sign, and span 0.26 eV (3% of ωB97M-V's).", "of_which_eV": {"zero-point": -0.06, "spin–orbit": 0.0}, "dissociation_energy_of_Zr(iPr)(OMe)3⁺_into_these_in_ωB97M-V_eV": 1.42}, {"dissociative ionisation": "e⁻ + Zr(iPr)(OMe)3 → Zr(OMe)3 + iPr⁺ + 2 e⁻", "eV": {"ωB97M-V": 9.9, "PBE0-D3(BJ)": 9.91, "r²SCAN-D4": 9.82, "B2GP-PLYP-D3(BJ)": 10.02}, "agreement": "They agree on its sign, and span 0.20 eV (2% of ωB97M-V's).", "of_which_eV": {"zero-point": -0.09, "spin–orbit": 0.0}, "dissociation_energy_of_Zr(iPr)(OMe)3⁺_into_these_in_ωB97M-V_eV": 2.79}, {"dissociative attachment": "e⁻ + Zr(iPr)(OMe)3 → Zr(OMe)3⁻ + iPr", "eV": {"ωB97M-V": 2.41, "PBE0-D3(BJ)": 2.33, "r²SCAN-D4": 2.23, "B2GP-PLYP-D3(BJ)": 2.38}, "agreement": "They agree on its sign, and span 0.18 eV (7% of ωB97M-V's).", "of_which_eV": {"zero-point": -0.17, "spin–orbit": 0.0}, "dissociation_energy_of_Zr(iPr)(OMe)3⁻_into_these_in_ωB97M-V_eV": 1.97}, {"dissociative attachment": "e⁻ + Zr(iPr)(OMe)3 → Zr(OMe)3 + iPr⁻", "eV": {"ωB97M-V": 2.95, "PBE0-D3(BJ)": 2.94, "r²SCAN-D4": 2.82, "B2GP-PLYP-D3(BJ)": 3.03}, "agreement": "They agree on its sign, and span 0.21 eV (7% of ωB97M-V's).", "of_which_eV": {"zero-point": -0.16, "spin–orbit": 0.0}, "dissociation_energy_of_Zr(iPr)(OMe)3⁻_into_these_in_ωB97M-V_eV": 2.52}, {"ion pair": "e⁻ + Zr(iPr)(OMe)3 → Zr(OMe)3⁺ + iPr⁻ + e⁻", "eV": {"ωB97M-V": 8.83, "PBE0-D3(BJ)": 8.82, "r²SCAN-D4": 8.69, "B2GP-PLYP-D3(BJ)": 8.85}, "agreement": "They agree on its sign, and span 0.16 eV (2% of ωB97M-V's).", "of_which_eV": {"zero-point": -0.11, "spin–orbit": 0.0}}]}, {"parts": [{"species": "Zr(iPr)(OMe)2", "name": "isopropyldimethoxozirconium", "spins": {"Zr(iPr)(OMe)2": "doublet", "Zr(iPr)(OMe)2⁺": "singlet", "Zr(iPr)(OMe)2⁻": "singlet"}, "in_ωB97M-V_eV": {"adiabatic ionisation energy": 5.44, "adiabatic electron affinity": 0.27}}, {"species": "OCH3", "name": "methoxy radical", "spins": {"OCH3": "doublet", "OCH3⁺": "singlet", "OCH3⁻": "singlet"}, "in_ωB97M-V_eV": {"adiabatic ionisation energy, to OCH3⁺ (rearranged)": 7.17, "adiabatic electron affinity": 1.46}, "notes": ["OCH3⁺ has 1 stretched or broken C–H bond (1.89 Å) and 1 new O–H contact at a bonding distance (0.98 Å).", "In the search's def2-SVP, the lowest form with the neutral's bonds is a triplet 3.5 eV higher, which may not be a minimum."]}], "thresholds": [{"bond dissociation energy at 0 K": "Zr(iPr)(OMe)3 → Zr(iPr)(OMe)2 + OCH3", "eV": {"ωB97M-V": 5.04, "PBE0-D3(BJ)": 4.86, "r²SCAN-D4": 4.79, "B2GP-PLYP-D3(BJ)": 5.17}, "agreement": "They agree on its sign, and span 0.38 eV (8% of ωB97M-V's).", "of_which_eV": {"zero-point": -0.14, "spin–orbit": 0.0}}, {"dissociative ionisation": "e⁻ + Zr(iPr)(OMe)3 → Zr(iPr)(OMe)2⁺ + OCH3 + 2 e⁻", "eV": {"ωB97M-V": 10.47, "PBE0-D3(BJ)": 10.3, "r²SCAN-D4": 10.23, "B2GP-PLYP-D3(BJ)": 10.54}, "agreement": "They agree on its sign, and span 0.31 eV (3% of ωB97M-V's).", "of_which_eV": {"zero-point": -0.09, "spin–orbit": 0.0}, "dissociation_energy_of_Zr(iPr)(OMe)3⁺_into_these_in_ωB97M-V_eV": 3.36}, {"dissociative ionisation": "e⁻ + Zr(iPr)(OMe)3 → Zr(iPr)(OMe)2 + OCH3⁺ (rearranged) + 2 e⁻", "eV": {"ωB97M-V": 12.21, "PBE0-D3(BJ)": 12.22, "r²SCAN-D4": 12.23, "B2GP-PLYP-D3(BJ)": 12.34}, "agreement": "They agree on its sign, and span 0.13 eV (1% of ωB97M-V's).", "of_which_eV": {"zero-point": -0.03, "spin–orbit": 0.0}, "dissociation_energy_of_Zr(iPr)(OMe)3⁺_into_these_in_ωB97M-V_eV": 5.1}, {"dissociative attachment": "e⁻ + Zr(iPr)(OMe)3 → Zr(iPr)(OMe)2⁻ + OCH3", "eV": {"ωB97M-V": 4.77, "PBE0-D3(BJ)": 4.65, "r²SCAN-D4": 4.64, "B2GP-PLYP-D3(BJ)": 4.83}, "agreement": "They agree on its sign, and span 0.19 eV (4% of ωB97M-V's).", "of_which_eV": {"zero-point": -0.21, "spin–orbit": 0.0}, "dissociation_energy_of_Zr(iPr)(OMe)3⁻_into_these_in_ωB97M-V_eV": 4.33}, {"dissociative attachment": "e⁻ + Zr(iPr)(OMe)3 → Zr(iPr)(OMe)2 + OCH3⁻", "eV": {"ωB97M-V": 3.58, "PBE0-D3(BJ)": 3.48, "r²SCAN-D4": 3.4, "B2GP-PLYP-D3(BJ)": 3.67}, "agreement": "They agree on its sign, and span 0.27 eV (8% of ωB97M-V's).", "of_which_eV": {"zero-point": -0.17, "spin–orbit": 0.0}, "dissociation_energy_of_Zr(iPr)(OMe)3⁻_into_these_in_ωB97M-V_eV": 3.14}, {"ion pair": "e⁻ + Zr(iPr)(OMe)3 → Zr(iPr)(OMe)2⁺ + OCH3⁻ + e⁻", "eV": {"ωB97M-V": 9.01, "PBE0-D3(BJ)": 8.92, "r²SCAN-D4": 8.84, "B2GP-PLYP-D3(BJ)": 9.04}, "agreement": "They agree on its sign, and span 0.20 eV (2% of ωB97M-V's).", "of_which_eV": {"zero-point": -0.12, "spin–orbit": 0.0}}]}], "notes": ["In ωB97M-V the lowest dissociative ionisation here is e⁻ + Zr(iPr)(OMe)3 → Zr(OMe)3⁺ + iPr + 2 e⁻, at 8.53 eV. It's the lowest in the other methods too.", "In ωB97M-V the lowest dissociative attachment here is e⁻ + Zr(iPr)(OMe)3 → Zr(OMe)3⁻ + iPr, at 2.41 eV. It's the lowest in the other methods too."]}, "structures": [{"species": "Zr(iPr)(OMe)3", "spin": "singlet", "in_ωB97X-D3(BJ)": {"parts": [{"part": "Zr", "count": 1, "Hirshfeld_charge_e": 0.8}, {"part": "iPr", "count": 1, "distances_Å": {"Zr–C": 2.232}, "Hirshfeld_charge_e": -0.17}, {"part": "OMe", "count": 3, "distances_Å": {"Zr–O": 1.929}, "Hirshfeld_charge_e": -0.21}], "angles_degrees": {"C–Zr–O": [104, 105], "O–Zr–O": [114]}, "zero_point_energy_eV": 5.902, "atoms_Å": "Zr 0.000 0.000 0.000; C 1.842 1.430 2.047; C 0.541 0.621 2.075; C -0.618 1.414 2.690; H 2.141 1.779 3.054; H 1.741 2.333 1.417; H 2.685 0.843 1.642; H 0.702 -0.301 2.669; H -0.389 1.763 3.716; H -0.847 2.316 2.094; H -1.543 0.817 2.747; C -2.782 -1.804 0.191; O -1.613 -1.040 0.194; H -3.521 -1.390 -0.518; H -2.569 -2.848 -0.101; H -3.238 -1.814 1.196; C 2.546 -1.760 -1.203; O 1.514 -1.021 -0.622; H 3.406 -1.827 -0.514; H 2.891 -1.286 -2.139; H 2.212 -2.786 -1.437; C -0.454 2.826 -1.688; O -0.250 1.677 -0.921; H 0.253 2.865 -2.535; H -1.482 2.852 -2.092; H -0.303 3.730 -1.073"}}, {"species": "Zr(iPr)(OMe)3⁺", "spin": "doublet", "⟨S²⟩_in_ωB97M-V": 0.75, "starts_relaxed": {"by the learned potential": 36, "by DFT": 2}, "in_ωB97X-D3(BJ)": {"parts": [{"part": "Zr", "count": 1, "Hirshfeld_charge_e": 0.88, "Hirshfeld_spin": 0.15}, {"part": "iPr", "count": 1, "distances_Å": {"Zr–C": 2.473}, "Hirshfeld_charge_e": 0.46, "Hirshfeld_spin": 0.83}, {"part": "OMe", "count": 3, "distances_Å": {"Zr–O": 1.885}, "Hirshfeld_charge_e": -0.11, "Hirshfeld_spin": 0.0}], "angles_degrees": {"C–Zr–O": [105, 109], "O–Zr–O": [112, 113]}, "zero_point_energy_eV": 5.893, "atoms_Å": "Zr 0.000 0.000 0.000; C -2.777 -0.697 -0.647; C -1.608 -1.495 -1.138; C -0.981 -1.206 -2.468; H -3.665 -0.963 -1.256; H -2.654 0.394 -0.787; H -3.028 -0.912 0.401; H -1.462 -2.498 -0.714; H -1.685 -1.523 -3.265; H -0.814 -0.127 -2.651; H -0.044 -1.761 -2.626; C -0.564 -0.080 3.240; O -0.438 -0.118 1.830; H 0.338 -0.501 3.708; H -0.700 0.959 3.576; H -1.439 -0.675 3.544; C 3.063 -1.096 -0.491; O 1.702 -0.725 -0.364; H 3.642 -0.258 -0.908; H 3.144 -1.962 -1.166; H 3.470 -1.368 0.494; C -0.180 3.126 -1.022; O -0.214 1.750 -0.688; H 0.827 3.404 -1.367; H -0.446 3.732 -0.143; H -0.904 3.325 -1.828"}}, {"species": "Zr(iPr)(OMe)3⁻", "spin": "doublet", "⟨S²⟩_in_ωB97M-V": 0.75, "starts_relaxed": {"by the learned potential": 36, "by DFT": 3}, "in_ωB97X-D3(BJ)": {"parts": [{"part": "Zr", "count": 1, "Hirshfeld_charge_e": 0.46, "Hirshfeld_spin": 0.82}, {"part": "iPr", "count": 1, "distances_Å": {"Zr–C": 2.315}, "Hirshfeld_charge_e": -0.39, "Hirshfeld_spin": 0.05}, {"part": "OMe", "count": 2, "distances_Å": {"Zr–O": 2.015}, "Hirshfeld_charge_e": -0.36, "Hirshfeld_spin": 0.03}, {"part": "OMe", "count": 1, "distances_Å": {"Zr–O": 2.0}, "Hirshfeld_charge_e": -0.35, "Hirshfeld_spin": 0.05}], "angles_degrees": {"C–Zr–O": [88, 90, 129], "O–Zr–O": [97, 101, 158]}, "zero_point_energy_eV": 5.816, "atoms_Å": "Zr 0.000 0.000 0.000; C 2.614 1.383 0.640; C 1.674 0.536 1.507; C 1.276 1.283 2.778; H 3.573 1.642 1.142; H 2.141 2.342 0.357; H 2.883 0.874 -0.307; H 2.203 -0.397 1.784; H 2.148 1.616 3.387; H 0.688 2.188 2.539; H 0.642 0.660 3.434; C -1.898 -2.438 0.523; O -1.672 -1.091 0.280; H -2.836 -2.779 0.035; H -1.075 -3.078 0.142; H -2.004 -2.651 1.610; C 2.376 -2.042 -1.014; O 1.166 -1.514 -0.626; H 2.700 -1.659 -2.006; H 2.334 -3.150 -1.091; H 3.187 -1.799 -0.292; C -0.768 3.229 -0.023; O -0.715 1.863 0.137; H -0.475 3.541 -1.049; H -1.792 3.622 0.158; H -0.091 3.758 0.683"}}], "run_times": ["ωB97X-D3(BJ) relaxations of a neutral species, with its vibrations, and its single points in four functionals and with spin–orbit coupling, and its ions at that structure, its Hartree–Fock orbitals and its dipole in small fields, in PySCF (26 atoms): 1,305 s on 16 vCPUs (Intel Xeon).", "search over the ions' shapes, conformers and spins, with the learned potential OrbMol-v2, 5 runs (5 to 26 atoms): 34 to 213 s each on 4 vCPUs (AMD EPYC).", "ωB97X-D3(BJ) relaxations of a cation, with its vibrations, and its single points in four functionals and with spin–orbit coupling, in PySCF (26 atoms): 1,470 s on 16 vCPUs (AMD EPYC).", "ωB97X-D3(BJ) relaxations of an anion, with its vibrations, and its single points in four functionals and with spin–orbit coupling, in PySCF (26 atoms): 2,777 s on 16 vCPUs (Intel Xeon).", "ωB97X-D3(BJ) relaxations of a neutral species, with its vibrations, and its single points in four functionals and with spin–orbit coupling, and its ions at that structure, its Hartree–Fock orbitals and its dipole in small fields, in PySCF, 2 runs (16 to 21 atoms): 921 to 1,429 s each on 8 vCPUs (AMD EPYC).", "ωB97X-D3(BJ) relaxations of a cation, with its vibrations, and its single points in four functionals and with spin–orbit coupling, in PySCF, 2 runs (16 to 21 atoms): 540 to 1,428 s each on 8 vCPUs (AMD EPYC, Intel Xeon).", "ωB97X-D3(BJ) relaxations of an anion, with its vibrations, and its single points in four functionals and with spin–orbit coupling, in PySCF, 2 runs (16 to 21 atoms): 777 to 2,926 s each on 8 vCPUs (AMD EPYC, Intel Xeon).", "ωB97X-D3(BJ) relaxations of a neutral species, with its vibrations, and its single points in four functionals and with spin–orbit coupling, and its ions at that structure, its Hartree–Fock orbitals and its dipole in small fields, in PySCF, 2 runs (5 to 10 atoms): 64 to 272 s each on 4 vCPUs (AMD EPYC).", "ωB97X-D3(BJ) relaxations of a cation, with its vibrations, and its single points in four functionals and with spin–orbit coupling, in PySCF, 2 runs (5 to 10 atoms): 71 to 163 s each on 4 vCPUs (AMD EPYC).", "ωB97X-D3(BJ) relaxations of an anion, with its vibrations, and its single points in four functionals and with spin–orbit coupling, in PySCF, 2 runs (5 to 10 atoms): 70 to 250 s each on 4 vCPUs (AMD EPYC).", "search over shapes, conformers and spins, with the learned potential OrbMol-v2 (21 atoms): 49 s on 4 vCPUs (AMD EPYC)."]}